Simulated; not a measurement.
{"formula": "BaNi2As4", "space_group": "Immm", "property": "Bader charges", "method": {"name": "r²SCAN, with Bader's analysis of the density", "program": "our DFT code", "known_error": "In our tests on over 100 crystals, our DFT code's and VASP's mean charges of an element differed by 0.01 e in the median, and by about 0.3 e at most, in perchlorates, where our DFT code's match a calculation with all the electrons."}, "notes": ["Sites are numbered by element in the order of the structure's list, and are given only where an element's atoms differ by 0.05 e or more.", "A Bader charge is not an oxidation state: in a salt it's usually smaller, and in an alloy it also counts how the atoms share the space.", "Our own script averages the atoms' charges, and gives any maximum of the density on a bond between two like atoms of a non-metal or metalloid to those atoms.", "Electrons between the atoms, as in an electride, count as an atom's unless the density has a maximum there."], "values": {"mean_charges_e": {"Ba": 1.42, "Ni": -0.05, "As": -0.33}, "charges_of_unlike_sites_e": {"As1": -0.29, "As2": -0.37}, "mean_basin_volumes_Å3": {"Ba": 26.9, "Ni": 14.8, "As": 22.7}}, "structure": {"cell": {"a": 6.068, "b": 6.785, "c": 7.157}, "sites": [["Ba", "2a", 0, 0, 0], ["Ni", "4f", 0.2199, 0.5, 0], ["As", "4h", 0, 0.233, 0.5], ["As", "4j", 0.5, 0, 0.2439]], "relaxed_in": "r²SCAN", "starting_structure": "a calculated one from the Alexandria database"}, "ground_state": {"method": "r²SCAN", "program": "our DFT code", "energy_above_hull_meV_per_atom": 53, "magnetic_order": "none"}, "run_times": {"this_property": ["Our DFT code, r²SCAN single point with Bader charges (7 atoms, 9×9×9 k-mesh): 27 s on 4 vCPUs (Intel Xeon)."]}}